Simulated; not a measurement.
{"material": "monolayer InSe on NiTe₂", "family": "contacts to monolayer semiconductors", "design": {"channel": "InSe", "contact": "NiTe2", "face": null}, "system": "monolayer InSe on NiTe₂", "channel": "InSe", "contact": "NiTe₂", "contact_structure": "1T", "contact_face": "(0001)", "method": "One unstrained sheet on a slab of the contact, relaxed in r²SCAN+rVV10 by our DFT code, with 0.1 eV of Gaussian smearing, from a structure that the learned potential PET-MAD had chosen and relaxed. The free sheet's HSE06 band edges, with spin–orbit shifts from r²SCAN in VASP, are placed by the electrostatic potential at the sheet's innermost atoms. The values are the cells' weighted mean.", "check_against_measurements": {"summary": "Against published spectra of 18 monolayers on clean conductors (such as those of Bruix et al.), hole barriers were 0.20 eV off (root mean square, and 0.64 at worst), and the change from one channel to another 0.13 eV off, while three monolayer transistors' electron barriers (Xing et al. and Liu et al.) were 0.16 to 0.63 eV under the calculated ones. The change from one contact to another is much less sure: in those spectra it was 0.23 eV off, no better than predicting no change (0.20), and in devices, mostly of thicker flakes that were calculated as one sheet, it was 0.34 eV off against 0.42, a gain that rests on one laboratory's series, with only 5 of 14 large calculated changes measured at half their size or more. One more measured contact gave no result, as its relaxation didn't settle. A later comparison, with one spectrum each of MoSSe, WSSe, PtTe₂, phosphorene, arsenene and PbI₂ (such as that of Sakano et al.), was worse: their hole barriers were 0.38 eV off (0.73 for phosphorene), and a change of channel 0.41 eV, against 0.73 for predicting none. Beyond those, only the dichalcogenides of Mo and W, PtSe₂, InSe and GaSe were compared. The other properties, the metallic compounds and most of the other contacts weren't.", "properties": {"electron barrier": {"bar": "missed, with an error of 0.23 eV in a change of contact in spectra, against 0.20 for predicting no change, though it met the bar in devices and, over all the spectra, for a change of channel", "least_change_taken_as_resolved": "0.45 eV"}, "hole barrier": {"bar": "missed, with an error of 0.23 eV in a change of contact in spectra, against 0.20 for predicting no change, though it met the bar in devices and, over all the spectra, for a change of channel", "least_change_taken_as_resolved": "0.45 eV"}}, "failed": {"a barrier's change between two contacts, against spectra": "an error in a change of 0.23 eV, against a bar of 0.40 and 0.20 for predicting no change, though it beat that against devices"}}, "limits": "This is an ideal, clean and static contact to an undoped sheet, unlike a metal that is evaporated straight onto one. The free sheet's edges are moved rigidly, which leaves out the contact's screening of the gap and the mixing of their states. Barriers read from transistors can be far lower. Only pure Fe, Co and Ni have spin, and no charge density wave is looked for, though a contact's free top layer can relax into one. The sheet can shift one thin slab's work function by up to about 0.3 eV.", "definitions": "The electron barrier is the sheet's conduction edge less the Fermi level, and the hole barrier the Fermi level less its valence edge. The spacing is between the two facing planes of atoms. The work of separation parts the two without letting either relax.", "free_sheet": {"structure": "GaSe type", "lattice_A": [4.007, 4.007], "ionisation_energy_eV": 6.473, "electron_affinity_eV": 4.061}, "values": {"electron_barrier_eV": 0.521, "hole_barrier_eV": 1.891, "work_function_of_slab_underside_eV": 4.654, "vacuum_level_change_on_adding_sheet_eV": -0.049, "rigid_work_of_separation_J_per_m2": 0.25, "spacing_between_outer_planes_A": 3.456}, "cells": [{"contact_thickness": "2 layers", "contact_strains": [-0.0002, -0.0002], "area_A2": 166.87, "weight": 1, "values": {"electron_barrier_eV": 0.521, "hole_barrier_eV": 1.891, "work_function_of_slab_underside_eV": 4.654, "vacuum_level_change_on_adding_sheet_eV": -0.049, "rigid_work_of_separation_J_per_m2": 0.25, "spacing_between_outer_planes_A": 3.456}, "largest_force_eV_per_A": 0.01, "structure_from_learned_potential": {"cell_A": [[0.0, 13.881, 0.0], [-12.021, -6.941, 0.0], [0.0, 0.0, 30.804]], "symbols": ["In", "In", "Se", "Se", "In", "In", "Se", "Se", "In", "In", "Se", "Se", "In", "In", "Se", "Se", "In", "In", "Se", "Se", "In", "In", "Se", "Se", "In", "In", "Se", "Se", "In", "In", "Se", "Se", "In", "In", "Se", "Se", "In", "In", "Se", "Se", "In", "In", "Se", "Se", "In", "In", "Se", "Se", "Te", "Te", "Te", "Te", "Te", "Te", "Te", "Te", "Te", "Te", "Te", "Te", "Te", "Ni", "Ni", "Ni", "Ni", "Ni", "Ni", "Ni", "Ni", "Ni", "Ni", "Ni", "Ni", "Ni", "Te", "Te", "Te", "Te", "Te", "Te", "Te", "Te", "Te", "Te", "Te", "Te", "Te", "Te", "Te", "Te", "Te", "Te", "Te", "Te", "Te", "Te", "Te", "Te", "Te", "Te", "Ni", "Ni", "Ni", "Ni", "Ni", "Ni", "Ni", "Ni", "Ni", "Ni", "Ni", "Ni", "Ni", "Te", "Te", "Te", "Te", "Te", "Te", "Te", "Te", "Te", "Te", "Te", "Te", "Te"], "positions_A": [[-21.809, 3.559, 22.518], [-21.794, 3.532, 19.716], [-21.813, 5.876, 23.796], [-21.782, 5.858, 18.453], [-17.792, 3.573, 22.499], [-17.778, 3.564, 19.694], [-17.785, 5.881, 23.796], [-17.775, 5.908, 18.441], [-19.8, 7.042, 22.538], [-19.788, 7.034, 19.743], [-19.806, 9.369, 23.795], [-19.827, 9.363, 18.475], [-21.824, 10.525, 22.532], [-21.846, 10.517, 19.736], [-21.811, 12.844, 23.8], [-21.83, 12.815, 18.41], [-15.784, 7.053, 22.521], [-15.773, 7.066, 19.719], [-15.794, 9.368, 23.799], [-15.8, 9.377, 18.412], [-17.797, 10.526, 22.516], [-17.797, 10.537, 19.716], [-17.799, 12.846, 23.781], [-17.818, 12.83, 18.386], [-19.81, 13.988, 22.499], [-19.813, 13.975, 19.694], [-19.794, 16.298, 23.789], [-19.784, 16.293, 18.403], [-11.794, 7.05, 22.507], [-11.798, 7.044, 19.702], [-11.795, 9.355, 23.804], [-11.775, 9.346, 18.388], [-13.789, 10.509, 22.504], [-13.776, 10.504, 19.698], [-13.81, 12.825, 23.78], [-13.785, 12.804, 18.389], [-15.799, 13.985, 22.473], [-15.797, 13.977, 19.664], [-15.794, 16.288, 23.776], [-15.787, 16.296, 18.376], [-11.796, 13.975, 22.514], [-11.796, 13.951, 19.713], [-11.804, 16.29, 23.795], [-11.801, 16.267, 18.428], [-13.796, 17.459, 22.501], [-13.806, 17.453, 19.696], [-13.786, 19.765, 23.799], [-13.795, 19.773, 18.4], [0.014, 0.002, 15.115], [-0.936, 3.759, 15.099], [-3.7, 1.031, 15.079], [-6.509, -1.624, 15.044], [-9.268, -4.263, 15.087], [-1.844, 7.514, 15.08], [-4.592, 4.793, 15.083], [-7.368, 2.118, 15.02], [-10.186, -0.493, 15.03], [-2.784, 11.207, 15.089], [-5.555, 8.532, 15.091], [-8.28, 5.865, 15.08], [-11.062, 3.233, 15.055], [-1.529, 1.6, 13.791], [-2.447, 5.357, 13.762], [-5.203, 2.657, 13.741], [-8.019, -0.007, 13.709], [-10.8, -2.663, 13.765], [-3.402, 9.086, 13.758], [-6.138, 6.393, 13.756], [-8.91, 3.743, 13.733], [-11.717, 1.106, 13.731], [-4.327, -1.085, 13.752], [-7.11, -3.764, 13.75], [-9.857, 7.463, 13.782], [-0.619, 11.764, 13.774], [-2.162, -0.523, 12.482], [-3.044, 3.213, 12.474], [-5.845, 0.528, 12.444], [-8.644, -2.157, 12.452], [-11.398, -4.812, 12.49], [-3.99, 6.948, 12.461], [-6.743, 4.265, 12.452], [-9.553, 1.618, 12.434], [-0.3, 5.896, 12.459], [-4.954, 10.666, 12.458], [-7.703, 7.977, 12.468], [-10.478, 5.343, 12.473], [-1.251, 9.643, 12.461], [0.0, 0.0, 9.619], [-0.925, 3.737, 9.619], [-3.699, 1.068, 9.619], [-6.473, -1.602, 9.619], [-9.247, -4.271, 9.619], [-1.849, 7.474, 9.619], [-4.624, 4.805, 9.619], [-7.398, 2.136, 9.619], [-10.172, -0.534, 9.619], [-2.774, 11.212, 9.619], [-5.548, 8.542, 9.619], [-8.322, 5.873, 9.619], [-11.097, 3.203, 9.619], [-1.541, 1.602, 8.332], [-2.466, 5.339, 8.332], [-5.24, 2.669, 8.332], [-8.014, 0.0, 8.332], [-10.788, -2.669, 8.332], [-3.391, 9.076, 8.332], [-6.165, 6.407, 8.332], [-8.939, 3.737, 8.332], [-11.713, 1.068, 8.332], [-4.315, -1.068, 8.332], [-7.09, -3.737, 8.332], [-9.864, 7.474, 8.332], [-0.616, 11.746, 8.332], [-2.158, -0.534, 7.0], [-3.082, 3.203, 7.0], [-5.857, 0.534, 7.0], [-8.631, -2.136, 7.0], [-11.405, -4.805, 7.0], [-4.007, 6.941, 7.0], [-6.781, 4.271, 7.0], [-9.556, 1.602, 7.0], [-0.308, 5.873, 7.0], [-4.932, 10.678, 7.0], [-7.706, 8.008, 7.0], [-10.48, 5.339, 7.0], [-1.233, 9.61, 7.0]]}, "structure_after_dft": {"cell_A": [[0.0, 13.881, 0.0], [-12.021, -6.941, 0.0], [0.0, 0.0, 30.804]], "symbols": ["In", "In", "Se", "Se", "In", "In", "Se", "Se", "In", "In", "Se", "Se", "In", "In", "Se", "Se", "In", "In", "Se", "Se", "In", "In", "Se", "Se", "In", "In", "Se", "Se", "In", "In", "Se", "Se", "In", "In", "Se", "Se", "In", "In", "Se", "Se", "In", "In", "Se", "Se", "In", "In", "Se", "Se", "Te", "Te", "Te", "Te", "Te", "Te", "Te", "Te", "Te", "Te", "Te", "Te", "Te", "Ni", "Ni", "Ni", "Ni", "Ni", "Ni", "Ni", "Ni", "Ni", "Ni", "Ni", "Ni", "Ni", "Te", "Te", "Te", "Te", "Te", "Te", "Te", "Te", "Te", "Te", "Te", "Te", "Te", "Te", "Te", "Te", "Te", "Te", "Te", "Te", "Te", "Te", "Te", "Te", "Te", "Te", "Ni", "Ni", "Ni", "Ni", "Ni", "Ni", "Ni", "Ni", "Ni", "Ni", "Ni", "Ni", "Ni", "Te", "Te", "Te", "Te", "Te", "Te", "Te", "Te", "Te", "Te", "Te", "Te", "Te"], "positions_A": [[-21.811, 3.557, 22.531], [-21.802, 3.541, 19.746], [-21.815, 5.874, 23.804], [-21.793, 5.867, 18.498], [-17.795, 3.569, 22.51], [-17.785, 3.565, 19.721], [-17.788, 5.876, 23.8], [-17.786, 5.905, 18.481], [-19.803, 7.039, 22.552], [-19.796, 7.038, 19.772], [-19.807, 9.364, 23.804], [-19.824, 9.36, 18.507], [-21.822, 10.517, 22.54], [-21.837, 10.52, 19.758], [-21.81, 12.836, 23.804], [-21.829, 12.819, 18.451], [-15.788, 7.046, 22.53], [-15.777, 7.058, 19.745], [-15.799, 9.36, 23.801], [-15.803, 9.37, 18.457], [-17.802, 10.519, 22.526], [-17.799, 10.533, 19.741], [-17.802, 12.839, 23.783], [-17.82, 12.829, 18.427], [-19.813, 13.983, 22.509], [-19.814, 13.98, 19.72], [-19.795, 16.293, 23.792], [-19.793, 16.297, 18.443], [-11.796, 7.042, 22.525], [-11.8, 7.041, 19.737], [-11.797, 9.351, 23.808], [-11.782, 9.345, 18.442], [-13.792, 10.505, 22.518], [-13.784, 10.506, 19.73], [-13.812, 12.821, 23.787], [-13.79, 12.806, 18.433], [-15.801, 13.979, 22.487], [-15.8, 13.98, 19.693], [-15.796, 16.284, 23.779], [-15.791, 16.297, 18.416], [-11.798, 13.971, 22.529], [-11.803, 13.961, 19.744], [-11.805, 16.288, 23.798], [-11.8, 16.273, 18.471], [-13.798, 17.454, 22.511], [-13.807, 17.455, 19.722], [-13.792, 19.758, 23.804], [-13.796, 19.772, 18.44], [0.011, -0.001, 15.038], [-0.93, 3.758, 15.022], [-3.704, 1.038, 15.003], [-6.505, -1.624, 14.969], [-9.262, -4.265, 15.008], [-1.847, 7.505, 15.01], [-4.598, 4.793, 15.008], [-7.375, 2.117, 14.946], [-10.182, -0.503, 14.955], [-2.787, 11.202, 15.019], [-5.554, 8.529, 15.021], [-8.284, 5.86, 15.007], [-11.068, 3.222, 14.981], [-1.533, 1.602, 13.719], [-2.452, 5.354, 13.694], [-5.213, 2.661, 13.67], [-8.017, -0.007, 13.639], [-10.796, -2.666, 13.685], [-3.401, 9.081, 13.692], [-6.144, 6.396, 13.688], [-8.919, 3.741, 13.663], [-11.719, 1.094, 13.663], [-4.324, -1.082, 13.683], [-7.103, -3.761, 13.68], [-9.858, 7.464, 13.711], [-0.621, 11.757, 13.705], [-2.161, -0.526, 12.425], [-3.051, 3.212, 12.414], [-5.844, 0.528, 12.382], [-8.638, -2.158, 12.385], [-11.4, -4.816, 12.429], [-3.996, 6.946, 12.406], [-6.753, 4.269, 12.39], [-9.558, 1.612, 12.371], [-0.307, 5.887, 12.398], [-4.946, 10.664, 12.4], [-7.704, 7.98, 12.411], [-10.484, 5.342, 12.414], [-1.253, 9.633, 12.404], [0.0, 0.0, 9.649], [-0.925, 3.737, 9.649], [-3.699, 1.068, 9.649], [-6.473, -1.602, 9.649], [-9.247, -4.271, 9.649], [-1.849, 7.474, 9.649], [-4.624, 4.805, 9.649], [-7.398, 2.136, 9.649], [-10.172, -0.534, 9.649], [-2.774, 11.212, 9.649], [-5.548, 8.542, 9.649], [-8.322, 5.873, 9.649], [-11.097, 3.203, 9.649], [-1.541, 1.602, 8.366], [-2.466, 5.339, 8.366], [-5.24, 2.669, 8.366], [-8.014, 0.0, 8.366], [-10.788, -2.669, 8.366], [-3.391, 9.076, 8.366], [-6.165, 6.407, 8.366], [-8.939, 3.737, 8.366], [-11.713, 1.068, 8.366], [-4.315, -1.068, 8.366], [-7.09, -3.737, 8.366], [-9.864, 7.474, 8.366], [-0.616, 11.746, 8.366], [-2.158, -0.534, 7.043], [-3.082, 3.203, 7.043], [-5.857, 0.534, 7.043], [-8.631, -2.136, 7.043], [-11.405, -4.805, 7.043], [-4.007, 6.941, 7.043], [-6.781, 4.271, 7.043], [-9.556, 1.602, 7.043], [-0.308, 5.873, 7.043], [-4.932, 10.678, 7.043], [-7.706, 8.008, 7.043], [-10.48, 5.339, 7.043], [-1.233, 9.61, 7.043]]}}], "run_times": ["starting structure from the learned potential PET-MAD (126 atoms): 29 s on 16 vCPUs (Intel Xeon).", "r²SCAN+rVV10 relaxation in our DFT code (126 atoms): 1,363 s on 60 vCPUs (Intel Xeon).", "r²SCAN+rVV10 single point in our DFT code (126 atoms): 307 s on 60 vCPUs (Intel Xeon).", "r²SCAN+rVV10 single points on the whole and its two parts in our DFT code (126 atoms): 441 s on 60 vCPUs (Intel Xeon)."]}